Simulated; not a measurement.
{"film": "amorphous Ga–Zn oxide (Ga:Zn = 1:1)", "defect": "one added H", "method": "Plane-wave PAW DFT in VASP 6.6.1, with the potentials In_d, Ga_d_GW, Zn, O and H, at 450 eV, in a periodic amorphous cell of about 72 metal atoms, made self-consistent at the one k-point (¼, ¼, ¼). Each run begins with a rough one in PBEsol, which in a charged cell gives a BRMIX warning, as it starts from neutral atoms. Every run is a single point at a structure that r²SCAN relaxed in our DFT code, in a cell that a learned potential had quenched. A defect's structure is a minimum from a search about one site. It needn't be the lowest there, nor its charge the stable one. The cell has one defect for about 100 O, and a uniform background cancels any charge. Its O are matched to the perfect film's by the least movement, which also names any vacant site, and a distance from the defect is from the nearest of that site and its H. r²SCAN and LAK are meta-GGAs, and HSE06 is a screened hybrid. A quadrupole coupling, as NMR sees it, is C_Q = eQV_zz/h, where V_zz is the largest principal value in size of the electric field gradient at the nucleus, with the atoms at rest and no spin. η is that tensor's asymmetry, from 0 to 1, and near 1 the sign of C_Q means little. Q is 2.85783 for ²H, −25.58 for ¹⁷O, 772 for ¹¹⁵In, 107 for ⁷¹Ga and 122 for ⁶⁷Zn, in mb (Pyykkö, Mol. Phys. 116, 1328, 2018), the last good to 8%. The cores are frozen, so their polarisation is left out. The atoms described are any H, any hydroxyl's O, the nearest metal to any H on metal and, where electrons are trapped, the nearby metal or pair of metals whose spheres gain most s electrons in r²SCAN. Beside an H, those must also match the metals that hold the electrons in our DFT code. If that leaves no O or no metal, the most changed one is added, which is that within 4 Å whose 1s level the defect moves most, up or down. In, Ga and Zn count as bonded to O within 2.65, 2.35 and 2.5 Å, and to H within 2.45, 2.2 and 2.25, and H to O within 1.3.", "film's_making": "The film is modelled by 8 cubic, periodic and stoichiometric cells of 162 atoms, with no surface and no hydrogen of their own. A learned potential cooled each from a melt, at 10 K/ps from 1,900 to 700 K, at no pressure. r²SCAN relaxed the cells to zero pressure, though a cube keeps a shear stress of about 1 GPa, and aged them: it put a vacancy (neutral, and +2) or a proton at each O, or a hydride beside each metal atom, relaxed, undid that and relaxed again, and kept any form that was over 0.04 eV lower with no O–O or metal–metal bond. A wider search can still find lower ones. A sputtered or ALD film isn't made so, and its structure may differ.", "known_errors": "Against PySCF's r²SCAN with all electrons in 11 small molecules, the gradients at In, Ga and Zn were on average 10 to 12% too small with the usual potentials, and 2 to 4% with semicore ones, which free the next s and p shells. With either they were about 4% too small at O, and 3% too large at H. In four cells of amorphous InGaZnO₄, semicore potentials raised In's by 10%, Ga's by 9% and Zn's by 4%. No value here is corrected for that. In five defects' cells with the usual potentials, a cutoff of 600 eV or four k-points moved an element's in r²SCAN by under 1% on average. No larger cell was tried, and no second code has repeated a film.", "lab_check": "Against seven measured couplings of Zn, Ga and O in crystalline oxides and hydroxides, r²SCAN's median miss was 20%, which misses our bar of 15%, LAK's 20% and HSE06's 18%. r²SCAN's were 20 to 26% too small at three Ga, 43% at the one Zn, and up to 17% too large at three O. With semicore potentials, which we tried afterwards, its median miss was 18%. We found none at In or H, or in a film.", "series": "Quadrupole couplings: added H atoms in amorphous Ga–Zn oxide (Ga:Zn = 1:1)", "cell": {"name": "cell 3, site 80", "atoms_with_no_defect": "Ga36 Zn36 O90", "side_Å": 12.71, "film's_density_g/cm³": 5.17}, "charge": "+1", "hydrogen_is": "a hydroxyl", "atoms_within_4_Å_of_the_defect_or_described_below,_by_their_numbers_in_this_cell,_xyz_in_Å": "H 162: 0.00 0.00 0.00; O 158: -0.79 -0.40 0.43; O 80: 1.28 1.06 -0.40; Zn 39: -0.36 2.29 -0.36; Ga 10: -2.56 -0.07 -0.27; Ga 24: 2.18 0.61 1.23; Zn 71: -0.51 -2.51 0.64; Zn 53: -1.06 -0.22 2.42; O 76: 0.91 0.58 2.53; O 125: -1.99 -0.94 -1.92; Ga 8: 1.98 0.61 -2.07; O 144: 2.39 -1.24 1.17; O 160: -2.23 1.73 -0.83; O 132: 0.88 -3.02 -0.52; O 110: -0.26 -2.05 2.59; Ga 23: 2.50 -2.18 -0.46; O 116: -0.20 3.05 1.41; Zn 67: -1.11 0.14 -3.21; O 102: 0.77 0.13 -3.34; O 85: -3.06 -0.41 1.63; O 126: 3.03 -0.88 -1.72; O 111: -2.31 -2.83 0.12; Ga 30: 0.28 2.23 2.99; Ga 9: 1.66 -2.18 2.66", "about_this_form": ["A wider search in r²SCAN has since found a lower form at this site and charge."], "nuclei": [{"nucleus": "²H of atom 162", "is": "a hydroxyl's H", "neighbours_(and_how_many_O_each_metal_has)": "nearest O at 0.983 and 1.71 Å; its O has Ga at 1.93 Å (5 O), Zn at 2.02 Å (5 O), Zn at 2.14 Å (4 O)", "C_Q_MHz": {"r²SCAN": 0.227, "LAK": 0.225, "HSE06": 0.228}, "η": {"r²SCAN": 0.06, "LAK": 0.06, "HSE06": 0.06}}, {"nucleus": "¹⁷O of atom 158", "is": "a hydroxyl's O", "neighbours_(and_how_many_O_each_metal_has)": "Ga at 1.93 Å (5 O), Zn at 2.02 Å (5 O), Zn at 2.14 Å (4 O); H at 0.983 Å", "from_the_defect_Å": 0.98, "in_the_perfect_film": "Ga at 1.88 Å (5 O), Zn at 1.96 Å (5 O), Zn at 2.00 Å (4 O), Zn at 2.13 Å (5 O)", "moved_from_there_Å": 0.34, "in_the_perfect_film_in_r²SCAN": {"C_Q_MHz": -1.71, "η": 0.85}, "C_Q_MHz": {"r²SCAN": -5.44, "LAK": -5.67, "HSE06": -5.51}, "η": {"r²SCAN": 0.47, "LAK": 0.42, "HSE06": 0.47}}, {"nucleus": "⁶⁷Zn of atom 39", "is": "the most changed metal within 4 Å", "neighbours": "O at 1.93, 1.99, 2.01 and 2.05 Å; nearest metal Zn at 3.16 Å", "from_the_defect_Å": 2.34, "in_the_perfect_film": "O at 1.98, 2.01, 2.07, 2.13 and 2.23 Å; nearest metal Ga at 2.97 Å", "moved_from_there_Å": 0.39, "in_the_perfect_film_in_r²SCAN": {"C_Q_MHz": -9.5, "η": 0.92}, "C_Q_MHz": {"r²SCAN": 12.3, "LAK": 12.4, "HSE06": 12.2}, "η": {"r²SCAN": 0.86, "LAK": 0.87, "HSE06": 0.9}}], "other_atoms_within_4_Å": {"columns": "the atom (and its neighbours), its distance from the defect in Å, C_Q in MHz in the perfect film in r²SCAN, the same here in r²SCAN, LAK and HSE06, and η here in r²SCAN", "rows": ["O 80 (Ga2Zn) 1.71 5.78 4.75 4.44 4.94 0.43", "Ga 10 (5 O) 2.57 -23.5 14.3 14.3 14.5 0.84", "Ga 24 (4 O) 2.58 12.2 -13.6 -13.6 -14.3 0.64", "Zn 71 (4 O) 2.64 18.2 25.5 26.1 26.3 0.54", "Zn 53 (5 O) 2.65 -12.9 13.1 13.5 13.2 0.81", "O 76 (Ga2Zn) 2.75 3.91 3.83 3.53 3.99 0.40", "O 125 (Ga2Zn2) 2.92 3.16 3.31 3.15 3.38 0.51", "Ga 8 (4 O) 2.92 12.3 10.1 9.9 10.4 0.75", "O 144 (Ga3) 2.94 5.30 5.49 5.11 5.70 0.22", "O 160 (Ga2Zn) 2.94 4.69 5.62 5.27 5.81 0.43", "O 132 (Ga2Zn) 3.19 6.14 6.24 5.85 6.40 0.46", "O 110 (Ga2Zn2) 3.31 3.00 -1.92 -1.90 -1.97 0.88", "Ga 23 (4 O) 3.35 -12.2 12.6 12.5 13.1 0.87", "O 116 (Ga2Zn) 3.37 4.36 4.49 4.13 4.71 0.61", "Zn 67 (4 O, was 3 O) 3.39 53.0 44.9 45.6 45.0 0.25", "O 102 (GaZn2) 3.43 5.83 5.83 5.37 6.03 0.48", "O 85 (Ga2Zn2) 3.49 -2.22 2.10 2.01 -2.25 0.99", "O 126 (Ga3) 3.60 6.30 6.28 5.83 6.52 0.26", "O 111 (GaZn2) 3.65 4.47 4.88 4.61 4.97 0.79", "Ga 30 (4 O) 3.74 16.2 14.6 14.7 15.3 0.44", "Ga 9 (4 O) 3.82 -19.9 -22.2 -22.1 -23.1 0.27"]}, "run_times": ["r²SCAN ground state, with core levels and field gradients, in VASP, 2 runs (162 to 163 atoms): 385 to 619 s each on 16 vCPUs (Intel Xeon).", "LAK ground state, with core levels and field gradients, in VASP (163 atoms): 484 s on 16 vCPUs (AMD EPYC).", "HSE06 ground state, with core levels and field gradients, in VASP (163 atoms): 3,644 s on 16 vCPUs (AMD EPYC)."]}